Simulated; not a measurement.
{"formula": "Fe2OF3", "space_group": "Amm2", "property": "band gap", "method": {"name": "HSE06, without phonons or spin–orbit coupling", "program": "dft", "known_error": "In our tests on 44 magnetic insulators of 3d metals, HSE06 missed the measured gap, mostly an edge of absorption, by 0.7 eV on average, and was usually too wide."}, "notes": ["The least direct gap is taken within one spin.", "Coordinates of k are in the reciprocal axes of the conventional cell.", "The remaining notes are on the crystal's structure and ground state.", "r²SCAN+U can choose the wrong magnetic order, or give one to a crystal that really has none."], "caution": "The crystal's structure or ground state is in some doubt; see the notes after the results.", "structure": {"cell": {"a": 3.099, "b": 6.84, "c": 6.568}, "sites": [["Fe", "2a", 0, 0, 0], ["Fe", "2b", 0.5, 0, 0.4594], ["O", "2a", 0, 0, 0.2927], ["F", "2a", 0, 0, 0.6869], ["F", "4e", 0.5, 0.2115, 0.9887]], "relaxed_in": "r²SCAN+U (U = 2.5 eV on Fe)", "starting_structure": "a calculated one from the Alexandria database"}, "values": {"band_gap_eV": 1.33, "gap_type": "between opposite spins", "valence_top_at": "zone-boundary point k = (0.5, 1, 0)", "conduction_bottom_at": "zone-boundary point k = (0.5, 1, 0)", "least_direct_gap_eV": 3.18, "least_direct_gap_at": "zone-boundary point k = (0.5, 0.5, 0.5)", "sizes_of_the_largest_moments_within_atomic_spheres_μB": {"Fe": 3.97, "O": 0.27}}, "ground_state": {"method": "r²SCAN+U", "program": "dft", "energy_above_hull_meV_per_atom": 29, "band_gap_eV": 0.81, "magnetic_order": "ferrimagnetic"}, "notes_on_the_results": {"notes": ["The valence top is in the majority spin, and the conduction bottom in the other.", "The remaining notes are on the crystal's structure and ground state.", "In rougher runs, whose k-points may differ, another magnetic order has nearly the lowest one's energy, and a gap in r²SCAN+U that is about 0.5 eV wider."]}, "run_times": {"this_property": ["HSE06 single point with band energies (6 atoms, 147 k-points, bands at 6 k-points, spin-polarised): 22 s on 16 vCPUs (AMD EPYC)."]}}